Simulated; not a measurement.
{"formula": "CuCoAlSe4", "space_group": "P4_122", "property": "electric field gradients and quadrupole couplings", "method": {"name": "r²SCAN", "program": "dft", "known_error": "In our tests on 74 crystals, 83 quadrupole couplings of various elements lay typically 10% from the measured ones, and within 25% four times in five, though small ones can be far off."}, "notes": ["The gradients are for atoms at rest. Vzz is the tensor's principal value of largest size. A coupling is the size of eQVzz/h, for the isotope's tabulated quadrupole moment Q (Stone, IAEA, INDC(NDS)-0833, 2021). A site's number counts its element's sites in the structure's order."], "caution": "Some of these results are doubtful; see the notes after them.", "values": {"sites": {"Cu": {"Vzz_1e21_V_per_m2": -1.17, "asymmetry": 0.81, "Vzz_axis": "at 87° to its shortest bond (to Se)", "isotope": "63Cu", "quadrupole_coupling_size_MHz": 6.2, "highest_NQR_line_MHz": 3.42}, "Co": {"Vzz_1e21_V_per_m2": -0.82, "asymmetry": 0.51, "isotope": "59Co", "quadrupole_coupling_size_MHz": 8.3, "highest_NQR_line_MHz": 1.73}, "Al": {"Vzz_1e21_V_per_m2": -0.43, "asymmetry": 0.53, "isotope": "27Al", "quadrupole_coupling_size_MHz": 1.52, "highest_NQR_line_MHz": 0.434}, "Se1": {"Vzz_1e21_V_per_m2": -9.68, "asymmetry": 0.33}, "Se2": {"Vzz_1e21_V_per_m2": 10.7, "asymmetry": 0.39}}}, "structure": {"cell": {"a": 7.229, "c": 10.179}, "sites": [["Cu", "4c", 0.2419, 0.2419, 0.375], ["Co", "4a", 0, 0.2472, 0], ["Al", "4b", 0.5, 0.2517, 0], ["Se", "8d", 0.0186, 0.2384, 0.7658], ["Se", "8d", 0.2384, 0.4799, -0.0008]], "relaxed_in": "r²SCAN", "starting_structure": "a calculated one from the Open Quantum Materials Database"}, "ground_state": {"method": "r²SCAN", "program": "dft", "energy_above_hull_meV_per_atom": 36, "magnetic_order": "none"}, "notes_on_the_results": {"notes": ["At Cu, a coarser mesh of k-points changes the gradient by 5%.", "By Löwdin's projections, Cu's d orbitals hold 9.69 electrons, and dxy + dx²−y² − (dxz + dyz)/2 − dz² is −0.03, with z along the axis of Vzz. These counts move charge from anions to cations, so they compare only between sites with like neighbours, and to about 0.03 electron. A positive imbalance makes Vzz more positive, but uneven p orbitals, which aren't counted, often outweigh it.", "At Co, Al, Se1 and Se2, a coarser mesh of k-points may change the gradient by up to a quarter, or by 0.04 × 10²¹ V/m² where it is small.", "Where the asymmetry is near 1, Vzz's sign and axis say little.", "The remaining notes are on the crystal's structure and ground state.", "The ground state's Fermi level lies about 0.6 eV below a gap of about 0.7 eV, with 4 holes between them for every 28 atoms."]}, "run_times": {"this_property": ["r²SCAN single point with electric field gradients, 2 runs (28 atoms): 18 s (96 k-points) and 60 s (245 k-points) on 16 vCPUs (AMD EPYC).", "r²SCAN single point (28 atoms, 245 k-points): 51 s on 16 vCPUs (AMD EPYC).", "Together these used 34 vCPU-minutes."]}}